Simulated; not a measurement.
{"formula": "Ba2BiNpO6", "space_group": "C2/m", "property": "band gap", "method": {"name": "HSE06, without phonons or spin–orbit coupling", "program": "dft", "known_error": "We have no test on such magnets, and in our tests on four magnetic dioxides of actinides HSE06 missed the measured gap by 0.3 eV on average."}, "notes": ["Whether the gap is direct is judged in the zone of the magnetic cell, which is twice as large as the crystal's primitive cell and folds its bands.", "Spin–orbit coupling, which is left out, may narrow this gap.", "In our tests on 266 insulators with bismuth, it took 0.45 eV off the gap in the median, and up to 1.7.", "HSE06 with spin–orbit coupling isn't set up here for magnets.", "The remaining notes are on the crystal's structure and ground state.", "A partly filled 5f shell has several states in r²SCAN, and a calculation can end in one that is up to 0.1 eV per atom above the lowest, with another gap and another ranking of the magnetic orders.", "The ground state's moments on neptunium are the spins alone, without the orbital moments that spin–orbit coupling brings. The real moments on neptunium, and their order, may be quite different, or they may vanish.", "r²SCAN puts the filled 5f levels of neptunium too high and the empty ones too low, so the real gap may be much wider than r²SCAN's, as it was by 1.5 to 2 eV in our tests of three dioxides.", "The ground state's two gaps alone don't show whether spin–orbit coupling has inverted the bands.", "r²SCAN can choose the wrong magnetic order, or give one to a crystal that really has none."], "structure": {"cell": {"a": 10.776, "b": 6.193, "c": 6.281, "beta": 125.68}, "sites": [["Ba", "4i", 0.2507, 0, 0.7405], ["Bi", "2a", 0, 0, 0], ["Np", "2d", 0, 0.5, 0.5], ["O", "4i", 0.2628, 0, 0.1805], ["O", "8j", 0.0482, 0.2603, 0.31]], "relaxed_in": "r²SCAN", "starting_structure": "a calculated one, made by putting other elements into a structure from the Materials Project or the Crystallography Open Database and relaxing it with the learned potential PET-OMat"}, "values": {"band_gap_eV": 2.91, "gap_type": "indirect", "least_direct_gap_eV": 3.04, "band_gap_with_spin_orbit_eV": null}, "ground_state": {"method": "r²SCAN", "program": "dft", "energy_above_hull_meV_per_atom": 28, "band_gap_eV": 1.16, "band_gap_with_spin_orbit_eV": 0.69, "magnetic_order": "antiferromagnetic"}, "run_times": {"this_property": ["HSE06 single point with band energies, 2 runs (20 atoms, 24 k-points, bands at 5 k-points, spin-polarised): 10 to 12 min each on 16 vCPUs (Intel Xeon).", "PBEsol+U single point, 2 runs (20 atoms, 15 k-points, spin-polarised): 19 s to 3.2 min each on 4 vCPUs (Intel Xeon).", "PBEsol+U search for the lowest filling of the orbitals (20 atoms, 15 k-points, spin-polarised, light settings): 8.0 min on 4 vCPUs (Intel Xeon).", "Together these used 6.7 vCPU-hours."]}}